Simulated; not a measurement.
{"film": "amorphous In–Ga–Zn oxide (In:Ga:Zn = 3:1:2)", "defect": "one added H", "method": "Plane-wave PAW DFT in VASP 6.6.1, with the potentials In_d, Ga_d_GW, Zn, O and H, at 450 eV, in a periodic amorphous cell of about 72 metal atoms, made self-consistent at the one k-point (¼, ¼, ¼). Each run begins with a rough one in PBEsol, which in a charged cell gives a BRMIX warning, as it starts from neutral atoms. Every run is a single point at a structure that r²SCAN relaxed in our DFT code, in a cell that a learned potential had quenched. A defect's structure is a minimum from a search about one site. It needn't be the lowest there, nor its charge the stable one. The cell has one defect for about 100 O, and a uniform background cancels any charge. Its O are matched to the perfect film's by the least movement, which also names any vacant site, and a distance from the defect is from the nearest of that site and its H. r²SCAN and LAK are meta-GGAs, and HSE06 is a screened hybrid. A quadrupole coupling, as NMR sees it, is C_Q = eQV_zz/h, where V_zz is the largest principal value in size of the electric field gradient at the nucleus, with the atoms at rest and no spin. η is that tensor's asymmetry, from 0 to 1, and near 1 the sign of C_Q means little. Q is 2.85783 for ²H, −25.58 for ¹⁷O, 772 for ¹¹⁵In, 107 for ⁷¹Ga and 122 for ⁶⁷Zn, in mb (Pyykkö, Mol. Phys. 116, 1328, 2018), the last good to 8%. The cores are frozen, so their polarisation is left out. The atoms described are any H, any hydroxyl's O, the nearest metal to any H on metal and, where electrons are trapped, the nearby metal or pair of metals whose spheres gain most s electrons in r²SCAN. Beside an H, those must also match the metals that hold the electrons in our DFT code. If that leaves no O or no metal, the most changed one is added, which is that within 4 Å whose 1s level the defect moves most, up or down. In, Ga and Zn count as bonded to O within 2.65, 2.35 and 2.5 Å, and to H within 2.45, 2.2 and 2.25, and H to O within 1.3.", "film's_making": "The film is modelled by 7 cubic, periodic and stoichiometric cells of 168 atoms, with no surface and no hydrogen of their own. A learned potential cooled each from a melt, at 10 K/ps from 1,900 to 700 K, at no pressure. 1 more of this film's cells was dropped for beginning to crystallise. r²SCAN relaxed the cells to zero pressure, though a cube keeps a shear stress of about 1 GPa, and aged them: it put a vacancy (neutral, and +2) or a proton at each O, or a hydride beside each metal atom, relaxed, undid that and relaxed again, and kept any form that was over 0.04 eV lower with no O–O or metal–metal bond. A wider search can still find lower ones. A sputtered or ALD film isn't made so, and its structure may differ.", "known_errors": "Against PySCF's r²SCAN with all electrons in 11 small molecules, the gradients at In, Ga and Zn were on average 10 to 12% too small with the usual potentials, and 2 to 4% with semicore ones, which free the next s and p shells. With either they were about 4% too small at O, and 3% too large at H. In four cells of amorphous InGaZnO₄, semicore potentials raised In's by 10%, Ga's by 9% and Zn's by 4%. No value here is corrected for that. In five defects' cells with the usual potentials, a cutoff of 600 eV or four k-points moved an element's in r²SCAN by under 1% on average. No larger cell was tried, and no second code has repeated a film.", "lab_check": "Against seven measured couplings of Zn, Ga and O in crystalline oxides and hydroxides, r²SCAN's median miss was 20%, which misses our bar of 15%, LAK's 20% and HSE06's 18%. r²SCAN's were 20 to 26% too small at three Ga, 43% at the one Zn, and up to 17% too large at three O. With semicore potentials, which we tried afterwards, its median miss was 18%. We found none at In or H, or in a film.", "series": "Quadrupole couplings: added H atoms in amorphous In–Ga–Zn oxide (In:Ga:Zn = 3:1:2)", "cell": {"name": "cell 5, site 86", "atoms_with_no_defect": "In36 Ga12 Zn24 O96", "side_Å": 13.01, "film's_density_g/cm³": 6.19}, "charge": "+1", "hydrogen_is": "a hydroxyl", "atoms_within_4_Å_of_the_defect_or_described_below,_by_their_numbers_in_this_cell,_xyz_in_Å": "H 168: 0.00 0.00 0.00; O 123: 0.75 0.41 -0.44; O 73: -1.56 -1.85 -0.68; Ga 46: -2.52 -0.28 -0.96; O 147: 1.39 0.56 2.31; In 29: 1.79 1.99 0.70; In 32: 2.30 -1.26 -1.08; In 2: 0.38 1.42 -2.43; Zn 59: 0.95 -1.58 2.18; O 154: -1.63 0.56 -2.30; O 153: -2.85 0.42 0.67; O 90: 2.25 -1.97 0.90; O 86: 2.15 0.18 -2.67; O 158: -0.70 -2.73 2.08; In 3: -2.24 1.97 1.85; Ga 47: -2.11 -2.68 0.86; O 106: 1.10 -2.66 -2.05; O 152: 2.17 2.63 -1.44; O 148: -0.81 3.10 -1.92; Ga 43: -0.04 0.62 3.72; O 124: 0.59 3.63 0.86; O 109: -0.61 2.26 2.98; O 120: 3.83 0.10 -0.36; O 104: -1.73 -0.18 3.56; In 19: -0.94 -3.07 -2.35", "about_this_form": ["The film doesn't go back once this defect is undone, so its changes include a lasting rearrangement."], "nuclei": [{"nucleus": "²H of atom 168", "is": "a hydroxyl's H", "neighbours_(and_how_many_O_each_metal_has)": "nearest O at 0.966 and 2.52 Å; its O has In at 2.21 Å (5 O), In at 2.26 Å (6 O), In at 2.37 Å (6 O)", "C_Q_MHz": {"r²SCAN": 0.305, "LAK": 0.306, "HSE06": 0.306}, "η": {"r²SCAN": 0.01, "LAK": 0.01, "HSE06": 0.01}}, {"nucleus": "¹⁷O of atom 123", "is": "a hydroxyl's O", "neighbours_(and_how_many_O_each_metal_has)": "In at 2.21 Å (5 O), In at 2.26 Å (6 O), In at 2.37 Å (6 O); H at 0.966 Å", "from_the_defect_Å": 0.97, "in_the_perfect_film": "Ga at 1.93 Å (4 O), In at 2.23 Å (5 O), In at 2.24 Å (6 O), In at 2.31 Å (5 O)", "moved_from_there_Å": 0.34, "in_the_perfect_film_in_r²SCAN": {"C_Q_MHz": -2.61, "η": 0.57}, "C_Q_MHz": {"r²SCAN": -6.91, "LAK": -7.15, "HSE06": -6.93}, "η": {"r²SCAN": 0.17, "LAK": 0.16, "HSE06": 0.17}}, {"nucleus": "¹¹⁵In of atom 32", "is": "the most changed metal within 4 Å", "neighbours": "O at 2.09, 2.10, 2.16, 2.17, 2.37 and 2.41 Å; nearest metal Ga at 3.14 Å", "from_the_defect_Å": 2.84, "in_the_perfect_film": "O at 2.07, 2.09, 2.16, 2.22 and 2.23 Å; nearest metal Ga at 3.32 Å", "moved_from_there_Å": 0.39, "in_the_perfect_film_in_r²SCAN": {"C_Q_MHz": 324, "η": 0.39}, "C_Q_MHz": {"r²SCAN": 326, "LAK": 325, "HSE06": 341}, "η": {"r²SCAN": 0.2, "LAK": 0.19, "HSE06": 0.2}}], "other_atoms_within_4_Å": {"columns": "the atom (and its neighbours), its distance from the defect in Å, C_Q in MHz in the perfect film in r²SCAN, the same here in r²SCAN, LAK and HSE06, and η here in r²SCAN", "rows": ["O 73 (InGa2) 2.52 5.20 4.33 3.97 4.55 0.26", "Ga 46 (4 O) 2.72 16.0 -13.9 -14.0 -14.6 0.52", "O 147 (In2GaZn) 2.75 2.64 3.09 2.91 3.30 0.36", "In 29 (5 O) 2.77 122 144 141 151 0.64", "In 2 (6 O) 2.84 210 163 162 172 0.86", "Zn 59 (4 O) 2.86 39.2 41.3 42.0 41.7 0.65", "O 154 (In2GaZn) 2.88 2.96 -3.74 -3.56 -3.90 0.94", "O 153 (InGaZn) 2.95 5.50 5.11 4.72 5.33 0.51", "O 90 (InZn2) 3.13 4.82 4.77 4.42 5.00 0.66", "O 86 (In4) 3.44 2.82 2.60 2.45 2.71 0.36", "O 158 (InGaZn2) 3.50 2.19 2.40 -2.28 2.52 0.98", "In 3 (4 O) 3.50 146 188 184 196 0.79", "Ga 47 (4 O) 3.51 22.9 27.3 27.2 28.1 0.19", "O 106 (In2Ga) 3.53 4.62 4.25 3.81 4.56 0.18", "O 152 (In4) 3.70 -2.99 -3.28 -3.11 -3.42 0.35", "O 148 (InGaZn2) 3.74 2.71 3.18 2.97 3.32 0.53", "Ga 43 (5 O) 3.77 -18.6 16.8 16.8 17.2 0.98", "O 124 (InGaZn) 3.78 5.57 5.78 5.41 6.00 0.39", "O 109 (In2Ga) 3.79 4.62 4.26 4.02 4.42 0.37", "O 120 (In2Ga) 3.85 -3.31 3.83 3.54 4.02 0.87", "O 104 (InGaZn) 3.96 3.79 2.57 2.31 2.76 0.59", "In 19 (5 O) 3.98 -187 -181 -179 -194 0.39"]}, "run_times": ["r²SCAN ground state, with core levels and field gradients, in VASP, 2 runs (168 to 169 atoms): 627 to 633 s each on 16 vCPUs (AMD EPYC).", "LAK ground state, with core levels and field gradients, in VASP (169 atoms): 563 s on 16 vCPUs (AMD EPYC).", "HSE06 ground state, with core levels and field gradients, in VASP (169 atoms): 3,747 s on 16 vCPUs (AMD EPYC)."]}